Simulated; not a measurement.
{"formula": "Li4MnFeO6", "space_group": "C2", "property": "magnetic ground state among collinear orders", "method": {"name": "r²SCAN+U (U = 1.7 eV on Mn and 2.5 eV on Fe)", "program": "dft", "known_error": "On oxides and halides with a U in our tests, it told rightly whether a magnet has a net moment or is an antiferromagnet in 158 of 184, missed measured ordered moments by 0.3 μB on average, and gave an order to 10 of 11 that really have none. Its competing phases and elements may have used any of our builds. Put on one zero, their energies agreed within 0.13 meV per atom in nine of ten, but about one magnetic run in fifty ended in another state."}, "notes": ["The moments are spins alone, and a site's is that within a sphere whose radius is about 0.4 of its atom's shortest bond.", "A label such as O1 counts that element's sites, in the structure's order.", "In our tests on oxides, the gap in r²SCAN with a U missed measured ones by 0.5 eV on average, and was about as often too wide as too narrow."], "caution": "Some of these results are doubtful; see the notes after them.", "values": {"magnetic_order": "antiferromagnetic", "kind_of_order_is_decided_in_this_method": true, "net_moment_μB_per_formula_unit": 0.0, "site_moments_μB": {"Mn": [2.57, -2.57], "Fe": [3.34, -3.34], "O1": [0.07, -0.07], "O2": [0.07, -0.07]}, "list_of_orders": [{"order": "the ground state's order (spins opposed in all of the Fe–Mn pairs at 2.85 Å, none at 2.88 Å and all of the Mn–Mn pairs at 4.98 Å)", "energy_meV_per_magnetic_atom": -27}, {"order": "spins opposed in all of the Fe–Mn pairs at 2.85 Å, none at 2.88 Å and 2/3 of the Mn–Mn pairs at 4.98 Å", "energy_meV_per_magnetic_atom": -25}, {"order": "spins opposed in half of the Fe–Mn pairs at 2.85 Å, none at 2.88 Å and 2/3 of the Mn–Mn pairs at 4.98 Å", "energy_meV_per_magnetic_atom": -13.9}, {"order": "Fe opposed to Mn (spins opposed in all of the Fe–Mn pairs at 2.85 Å, all at 2.88 Å and none of the Mn–Mn pairs at 4.98 Å)", "energy_meV_per_magnetic_atom": -5.3}, {"order": "parallel spins", "energy_meV_per_magnetic_atom": 0}]}, "structure": {"cell": {"a": 4.91, "b": 8.67, "c": 4.98, "beta": 108.28}, "sites": [["Li", "2a", 0, 0, 0], ["Li", "2a", 0, 0.3187, 0], ["Li", "2a", 0, 0.65, 0], ["Li", "2b", 0, 0.1577, 0.5], ["Mn", "2b", 0, 0.4963, 0.5], ["Fe", "2b", 0, 0.829, 0.5], ["O", "4c", 0.2229, 0.653, 0.7288], ["O", "4c", 0.2372, 0.4822, 0.2676], ["O", "4c", 0.243, 0.8385, 0.2814]], "relaxed_in": "r²SCAN+U (U = 1.7 eV on Mn and 2.5 eV on Fe)", "starting_structure": "a calculated one from the Open Quantum Materials Database"}, "ground_state": {"method": "r²SCAN+U", "program": "dft", "energy_above_hull_meV_per_atom": 10}, "notes_on_the_results": {"notes": ["By their coarse meshes of k-points, the list's energies can be several meV off.", "Spins are opposed in all of the Fe–Mn pairs at 2.85 Å and in none at 2.88 Å.", "This is the lowest state found from 18 collinear starts. The list's distances and energies, per Mn or Fe atom, are from rougher runs with fewer k-points, on the structure relaxed from parallel spins. With the two compared states relaxed and with the full k-points, this state lies 28 meV per Mn or Fe atom below parallel spins. The list leaves out further states, from −13.3 up.", "The electrons with a U may settle in several states, and this is the lowest that a search found in this cell."]}}